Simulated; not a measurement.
{"formula": "SiP", "space_group": "Cmc2_1", "property": "point defect", "of": {"defect": "Se on P's site", "site": ["P", "4a", 0, 0.0004, 0.6401]}, "method": {"name": "r²SCAN+rVV10 supercell at one k-point, searched from several starting structures in PBEsol, corrected for its size, and set against HSE06's band edges", "program": "VASP 6.6.1, with our DFT code for the band edges and the permittivity, and pydefect 0.10.1 for the correction"}, "notes": ["Only the nearest neighbours are listed, so longer bonds may be left out.", "The remaining notes are on the crystal's structure and ground state.", "The gap in r²SCAN+rVV10 is typically 20 to 30% too narrow, by our tests."], "values": {"host_band_gap_eV": 1.87, "stable_charges": [1, -1], "further_charges_may_be_stable": true, "transition_levels": [{"charges": "+1/-1", "above_valence_band_eV": 1.59, "below_conduction_band_eV": 0.28}], "formation_energy_with_fermi_level_at_valence_band_top_eV": {"+1": -0.15, "0": 1.53, "-1": 3.03}, "formation_energy_with_fermi_level_in_mid_gap_eV": 0.79, "growth_for_these_energies": {"favours_the_defect": "most", "chemical_potentials_from_elements_at_0_K_eV": {"Se": -0.76, "P": -0.34}, "in_equilibrium_with": ["elemental Si", "solid SiSe₂ (structure by analogy)"]}, "capture_of_a_carrier": {"charge_before": -1, "captures": "hole", "zero_phonon_line_eV": 1.5, "relaxation_energy_eV": 0.85, "mean_phonon_energy_meV": 17, "huang_rhys_factor": 49.7, "classical_barrier_to_nonradiative_capture_eV": 0.13, "emission_peak_if_radiative_eV": 0.65, "emission_width_at_300_K_eV": 0.5}}, "structure": {"cell": {"a": 3.518, "b": 20.508, "c": 13.829}, "sites": [["Si", "4a", 0, 0.0599, 0], ["Si", "4a", 0, 0.1707, 0.0416], ["Si", "4a", 0, 0.202, 0.6129], ["Si", "4a", 0, 0.205, 0.4438], ["Si", "4a", 0, 0.4326, 0.9288], ["Si", "4a", 0, 0.4356, 0.0981], ["P", "4a", 0, 0.0004, 0.6401], ["P", "4a", 0, 0.1138, 0.3521], ["P", "4a", 0, 0.2311, 0.9018], ["P", "4a", 0, 0.3106, 0.6423], ["P", "4a", 0, 0.3444, 0.1897], ["P", "4a", 0, 0.4589, 0.3993]], "relaxed_in": "r²SCAN+rVV10", "starting_structure": "a measured one from the Crystallography Open Database"}, "ground_state": {"method": "r²SCAN+rVV10", "program": "our DFT code", "energy_above_hull_meV_per_atom": 0, "magnetic_order": "none"}, "notes_on_the_results": {"notes": ["Charges from +1 to −1 were calculated, in a supercell of 72 atoms whose images lie 10.6 Å apart. There, at one mean-value k-point, away from Γ, VASP relaxed eleven defect structures with PBEsol, and then, with r²SCAN+rVV10, the best at each charge that the defect held. A relaxation stops, often at its first step in the second functional, once it is predicted to gain under 4 meV more in the first or 8 meV in the second, and that gain is counted. One that runs out of steps may have up to 50 meV left. The size correction (after Kumagai and Oba) uses a static permittivity of 6.8 to 10.8 by axis. Of three sites it is on the one that is lowest at a charge of +1, by 0.09 and 0.11 eV in PBEsol. Its other charges were started only there, and on another site its levels may differ. Of the six sites that P has, only three were calculated.", "Aligned by the mean electrostatic potential, HSE06's valence-band top lies 0.28 eV below r²SCAN+rVV10's, and its conduction-band bottom 0.16 eV above r²SCAN+rVV10's, whose gap is 1.43 eV with the supercell's settings. Unless it is said below, a deep level stays put while those edges move, so its depth changes by that edge's shift.", "The level (+1/−1) takes more than one electron at once, but there the charge 0 lies 0.09 eV higher, so near that a negative U isn't shown.", "At a charge of +1, it has 3 Si at 2.39 to 2.43 Å, where P had 3 Si at 2.27 to 2.30 Å. At a charge of −1, it has 2 Si at 2.29 to 2.40 Å, where P had 3 Si at 2.27 to 2.30 Å (of which 1 Si is now 3.19 Å away), and lies 0.9 Å off the site.", "At a charge of −1 the defect can capture a hole from the valence-band top, which frees 1.50 eV. The atoms then move, by 9.8 amu^½ Å in mass-weighted distance, and give 0.85 eV to phonons, so the emission peaks at 0.65 eV. By the forces that set off that motion, the phonons' mean energy is 17 meV, and so the Huang–Rhys factor is 50. That makes the band 0.28 eV wide at half its height in the cold, and 0.50 eV at 300 K. The two states' parabolas cross 0.13 eV up, which is the classical barrier to capture without light. Any error in HSE06's gap passes into these energies. This capture is at the level (0/−1), 1.50 eV above the valence-band top and 0.37 eV below the conduction-band bottom. That isn't among the levels above, since the state at a charge of 0 misses being stable by 0.09 eV where it comes nearest. In that state, with one unpaired electron, it has 3 Si at 2.41 Å, where P had 3 Si at 2.27 to 2.30 Å. Stiff modes rule the phonons' mean energy, so the Huang–Rhys factor is a lower bound. In our tests in GaN, this method's emission peaks were 0.15 to 0.9 eV too low.", "With the Fermi level less than 0.15 eV above the valence-band top its energy is below zero, so it would form until it had pushed the Fermi level back."], "on_the_method": {"known_error": "Twenty donors' levels were 0.15 eV from measured ones on average, but the seven deeper than 0.1 eV were 0.4 off and the worst 1.4; formation energies were 0.5 eV off for Schottky and Frenkel pairs, nearly all in halides, and a like calculation of neutral oxygen vacancies was 0.8 eV off."}}, "run_times": {"this_property": ["Our DFT code, r²SCAN single point (24 atoms, 20 k-points): 20 s on 4 vCPUs (AMD EPYC).", "Our DFT code, r²SCAN single point (24 atoms, 135 k-points): 18 s on 16 vCPUs (AMD EPYC).", "Our DFT code, r²SCAN single point with band energies, 3 runs (24 atoms, 20 k-points): from 9 s (bands at 15 k-points) to 26 s (bands at 67 k-points) on 16 vCPUs (AMD EPYC), summing to 50 s.", "Our DFT code, HSE06 single point with band energies (24 atoms, 40 k-points, bands at 5 k-points): 3.5 min on 32 vCPUs (AMD EPYC).", "Our DFT code, r²SCAN single point with band energies (24 atoms, 81 k-points, bands at 4 k-points): 11 s on 16 vCPUs (AMD EPYC).", "Our DFT code, r²SCAN DFPT Γ-point phonons, permittivity and Born charges with their ground state (24 atoms, 40 k-points, further k-points of its own for the field's response): 2.0 min on 16 vCPUs (AMD EPYC).", "pydefect, finite-size charge corrections, 11 runs: 2 s each on 4 vCPUs (AMD EPYC), summing to 22 s.", "Its runs, timed or not, include those on the perfect crystal, and any on an element, but not those behind its hull of competing phases."]}}